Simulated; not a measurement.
{"property": "capture of carriers at a defect's level", "host": "α-Al₂O₃", "formula": "Al2O3", "space_group": "R-3c", "defect": "C on a site of O next to Mg on a site of Al", "symbol": "C_O–Mg_Al", "level": "(-1/-2)", "series": ["Capture at the levels of C_O–Mg_Al in α-Al₂O₃", "Capture at the (-1/-2) level of C_O in α-Al₂O₃, alone and with a neighbouring defect", "Capture at the (-1/-2) level of Mg_Al in α-Al₂O₃, alone and with a neighbouring defect"], "method": "Every value is calculated by DFT, and not measured, in our plane-wave PAW DFT code. Each is under its method's name: the screened hybrid HSE06; DD-r²SCAN, which is r²SCAN with a share of 1/ε∞ = 0.322 of unscreened exact exchange; the middle-range hybrid HISS; or plain r²SCAN, whose gap is too narrow. The cell has 190 sites, on r²SCAN's lattice, with one mean-value k-point and smooth cutoffs centred on 510 eV (HSE06 and HISS) and 540 eV (DD-r²SCAN and r²SCAN). Each charge's start came from a search of many sites, shapes and spins in r²SCAN and HSE06, on an earlier build. HSE06 relaxed those starts. To find two states that a downhill path joins, one charge's structure is then given the other charge and relaxed. Each method relaxed both states at those spins, and followed each along the line through the minima, with closed shells kept unpolarised. Lower electronic states were searched for at both minima's structures, and not at the other points. The points take a looser SCF tolerance than the default, which moved a test's energy by under 0.2 meV. Where the carrier leaves its orbital on the defect, the difference of the two curves is extended as a straight line. Levels have Kumagai and Oba's correction (Phys. Rev. B 89, 195205), and count from that method's own band edges. The ions beyond the cell are added, as a second vibration that a point charge displaces, to the relaxation energies, Huang–Rhys factors, light, barriers and cross-sections. Cross-sections follow Alkauskas, Yan and Van de Walle (Phys. Rev. B 90, 075202), on each method's anharmonic curves. All take HSE06's electron–phonon coupling with the bands within 26 meV of the edge, uncorrected for the cell's charge, and a point charge's Sommerfeld factor at HSE06's harmonic mean mass. That analysis is by our own code. There is no spin–orbit coupling, dispersion term, vibrational entropy or narrowing of the gap by vibrations.", "lab_check": {"result": "This kind missed most of the marks that were set before it was compared with measurements. Only its levels passed. The figures are HSE06's, mostly for Si, Ge and GaN, and no gate oxide or silicon nitride was checked.", "levels": "Passed in HSE06 and DD-r²SCAN, and missed in the other two. 55 of 57 were found, and missed by 0.13 eV on average (10% of the gap), and by up to 0.67. DD-r²SCAN's missed by 0.13, HISS's by 0.18 and r²SCAN's by 0.28. Differences within a host missed by 0.14 eV, which is 90% of their mean size, though those over 0.2 eV had the right sign in 93% of pairs. The only three in oxides (Ga₂O₃ and ZnO) were all about 0.4 eV too shallow (34 to 71% of their depth). HSE06's gaps of GaN and AlN are 8% too narrow, and the other hybrids' 5 to 16% too wide. Oxides' gaps may be further off.", "relaxation_energies": "Missed. 20 were too large by 0.17 eV on average (53% of the measured mean), as an offset and not a factor, and the other hybrids' were larger still. In GaN about 0.07 eV of that comes from how the measured ones are defined. Changes within a host were good to 28%, and those over 0.1 eV had the right sign in 96% of pairs. Ten phonon energies were 37% too low, largely as they leave out the ions beyond the cell.", "light": "Missed. All 16 energies were too low, by 0.45 eV on average (17%; DD-r²SCAN's missed by 12% and HISS's by 11%) and by up to 1.3 in ZnO, though changes over 0.2 eV within a host all had the right sign. Ten widths in GaN were within 11% on average, but their order was unreliable.", "cross_sections": "Missed badly. 30 of 44 got a value. The 16 that release under three times their relaxation energy were off by a median factor of 10, and by up to 10⁵. The other 14 were off by a median factor of about 6,000, and by up to 10¹⁰ or more, nearly all too low, as were all 7 at attractive centres.", "barriers": "Missed. The cross-sections' own had a value for only 11, which missed by 0.02 eV on average, or as much as their size. Of the 16 classical barriers on the curves, 8 were under 0.1 eV, and the rest were 0.12 to 2.3 eV. So a high barrier or a small cross-section here doesn't show that the real capture is slow."}, "known_error": "A random sample, of 69 levels of 25 defects, was repeated in HSE06 in a cell about twice as large, at one k-point. In gaps over 2 eV the levels moved by 0.3% of the gap on average, the relaxation energies by 1.5% of their mean and the barriers by 5% of theirs. In narrower gaps those were 1.3%, 7% and 27%, the last mostly in a few cases. Cross-sections typically moved under twofold, but at worst by over 10⁵ (in Ge). By the later, fuller set of those repeats, about one in nine distances between the minima, and one in seven Huang–Rhys factors, moved by 10% or more. Searching 26 crossings in all coordinates changed their barriers by about 20% of their mean, and lowered 5 by over 0.1 eV. In a small cell, VASP's HSE06 repeated 172 sums of the two relaxation energies to 0.3% of their mean in the wider gaps, and to 0.5% in the narrower. In one more it ended in another electronic state, and was 55% higher. A barrier that rests on an extended curve is rough. Searching 61 defects again, with three times the random moves, found a lower state at 7 of their 183 stable charges (4%).", "definitions": "Q is the mass-weighted distance along the straight line from the higher charge's minimum (x = 0) to the lower's (x = 1). A charge's relaxation energy is its energy at the other's structure above its own minimum. Its phonon energy is from the cell's curvature along Q about that minimum, and its Huang–Rhys factor counts the phonons in its relaxation. A barrier on the curves is the least classical energy at which the two states meet, with the carrier at its band's edge. Tunnelling or a crossing off the line can make a real activation energy far lower, and a repulsive centre's field adds to it. Marcus's is (released − λ)²/4λ, for the mean relaxation energy λ, where the two are within twofold. A capture is inverted if it releases more than the final charge's relaxation energy. Light's energies are vertical ones, between the level and that band's edge. They're given where they lie in the gap and both charges keep the carrier on the defect, and don't show that it glows. A width is at half height, for a Gaussian. It takes one vibration along the line for all those in the cell, and so is narrower than they would give wherever soft and stiff ones both take part. A cross-section is for direct capture by many phonons alone, into one final structure, and is the coefficient over √(3kT/m), with the density-of-states mass. It leaves out capture through excited or hydrogen-like states, other vibrations, Auger capture and light, so a real one can be far larger. The carrier is taken to be in its band, though many oxides trap holes by themselves. A host's atom between the sites, with an empty site beside it, has sometimes just swung aside by about 1 Å, with its bonds whole. A small v is a vacancy.", "notes_with_values_in_HSE06_unless_they_name_another_method": ["Some of these results are doubtful; see the notes after them."], "band_gap_eV": {"HSE06": 8.11, "DD-r²SCAN": 10.15, "HISS": 9.45, "r²SCAN": 7.15}, "level_above_valence_band_eV": {"HSE06": 4.68, "DD-r²SCAN": 5.84, "HISS": 5.39, "r²SCAN": 3.94}, "distance_between_the_minima_u½Å": {"HSE06": 1.45, "DD-r²SCAN": 1.48, "HISS": 1.48, "r²SCAN": 1.43}, "longest_move_of_an_atom_Å": {"HSE06": 0.12, "DD-r²SCAN": 0.12, "HISS": 0.12, "r²SCAN": 0.12}, "part_of_each_relaxation_energy_from_ions_beyond_the_cell_eV": 0.39, "states": [{"charge": -1, "net_spin_μB": 2, "structure_in_HSE06": "One C lies on a 4-fold site of O, with 3 Al at 1.90 to 2.07 Å and 1 Mg at 2.20 Å. One Mg lies on a 6-fold site of Al, with 5 O at 1.93 to 2.17 Å and 1 C at 2.20 Å. Those two atoms are 2.20 Å apart.", "relaxation_energy_eV": {"HSE06": 1.38, "DD-r²SCAN": 1.46, "HISS": 1.47, "r²SCAN": 1.33}, "phonon_energy_meV": {"HSE06": 62, "DD-r²SCAN": 64, "HISS": 64, "r²SCAN": 62}, "Huang_Rhys_factor": {"HSE06": 19.0, "DD-r²SCAN": 20.0, "HISS": 20.0, "r²SCAN": 19.0}}, {"charge": -2, "net_spin_μB": 1, "structure_in_HSE06": "One C lies on a 4-fold site of O, with 3 Al at 1.85 to 1.93 Å and 1 Mg at 2.12 Å. One Mg lies on a 6-fold site of Al, with 5 O at 1.96 to 2.16 Å and 1 C at 2.12 Å. Those two atoms are 2.12 Å apart.", "relaxation_energy_eV": {"HSE06": 1.41, "DD-r²SCAN": 1.49, "HISS": 1.5, "r²SCAN": 1.38}, "phonon_energy_meV": {"HSE06": 64, "DD-r²SCAN": 66, "HISS": 66, "r²SCAN": 64}, "Huang_Rhys_factor": {"HSE06": 19.0, "DD-r²SCAN": 20.0, "HISS": 20.0, "r²SCAN": 19.0}}], "electron_capture": {"reaction": "C_O–Mg_Al(-1) + e⁻ → C_O–Mg_Al(-2)", "centre": "repulsive", "energy_released_eV": {"HSE06": 3.44, "DD-r²SCAN": 4.31, "HISS": 4.06, "r²SCAN": 3.21}, "Marcus's_barrier_eV": {"HSE06": 0.75, "DD-r²SCAN": 1.36, "HISS": 1.11, "r²SCAN": 0.63}, "emitted_light_eV": {"HSE06": 2.02, "DD-r²SCAN": 2.82, "HISS": 2.56, "r²SCAN": 1.83}, "its_width_at_0_K_eV": {"HSE06": 0.77, "DD-r²SCAN": 0.79, "HISS": 0.79, "r²SCAN": 0.76}, "absorbed_light_that_frees_the_carrier_eV": {"HSE06": 4.81, "DD-r²SCAN": 5.77, "HISS": 5.53, "r²SCAN": 4.54}, "direct_multiphonon_cross_section_at_300_K_cm²": {"HSE06": 5.6e-24, "DD-r²SCAN": "under 1e-24", "HISS": "under 1e-24", "r²SCAN": 3.6e-23}, "in_HSE06": {"coupling_eV_per_u½Å": 0.0064, "coupling_taken_at": "C_O–Mg_Al(-2)", "Sommerfeld_factor_at_300_K": 0.011, "coefficient_at_300_K_cm³_per_s": 1.1e-16, "cross_section_cm²": {"150 K": "under 1e-24", "450 K": 3.7e-23}, "its_activation_energy_near_300_K_eV": 0.1}}, "hole_capture": {"reaction": "C_O–Mg_Al(-2) + h⁺ → C_O–Mg_Al(-1)", "centre": "attractive", "energy_released_eV": {"HSE06": 4.68, "DD-r²SCAN": 5.84, "HISS": 5.39, "r²SCAN": 3.94}, "barrier_rests_on_an_extended_curve_in": "HSE06, DD-r²SCAN, HISS and r²SCAN", "barrier_on_the_curves_eV": {"DD-r²SCAN": "over 2.5", "HISS": "over 2.5"}, "Marcus's_barrier_eV": {"HSE06": 1.93, "DD-r²SCAN": "over 2.5", "HISS": "over 2.5", "r²SCAN": 1.23}, "emitted_light_eV": {"HSE06": 3.3, "DD-r²SCAN": 4.38, "HISS": 3.92, "r²SCAN": 2.61}, "its_width_at_0_K_eV": {"HSE06": 0.75, "DD-r²SCAN": 0.78, "HISS": 0.78, "r²SCAN": 0.74}, "absorbed_light_that_frees_the_carrier_eV": {"HSE06": 6.09, "DD-r²SCAN": 7.33, "HISS": 6.89, "r²SCAN": 5.32}, "doubts_on_the_cross_section": "In HSE06 the capture releases over three times its relaxation energy, where one vibration gives far too little, and other routes usually take over. An attractive centre often captures much faster through its hydrogen-like states.", "direct_multiphonon_cross_section_at_300_K_cm²": {"HSE06": "under 1e-24", "DD-r²SCAN": "under 1e-24", "HISS": "under 1e-24", "r²SCAN": "under 1e-24"}, "in_HSE06": {"coupling_eV_per_u½Å": 0.0001, "coupling_taken_at": "C_O–Mg_Al(-1)", "Sommerfeld_factor_at_300_K": 31.0}}, "agreement_between_methods": {"the_level_lies": {"in the gap's upper half": "HSE06, DD-r²SCAN, HISS and r²SCAN"}, "the_lower_barrier_on_the_curves_is": {"the electron's": "HSE06, DD-r²SCAN, HISS and r²SCAN"}, "the_electron's_capture_is": {"inverted": "HSE06, DD-r²SCAN, HISS and r²SCAN"}, "the_hole's_capture_is": {"inverted": "HSE06, DD-r²SCAN, HISS and r²SCAN"}, "range_of_λ_among_the_hybrids_as_percent_of_its_mean": 6}, "atoms_in_HSE06": {"orbital_that_takes_the_carrier": "By Löwdin's projections at x = 0.5 and one k-point, which can make like atoms differ, it has 66% on C1 (mostly p), 6% on Al3 (mostly p), 5% on O4 (mostly p) and 5% on Al2 (mostly p), and 0% on the half of the atoms that is furthest from the defect.", "bonds_and_near_distances_that_change_most_Å_from_-1_to_-2": ["Al3–C1 2.072 → 1.929", "O6–Al2 1.980 → 2.088", "Al1–O7 1.896 → 1.983", "C1–Mg1 2.196 → 2.116", "Al2–C1 1.933 → 1.855", "Al2–O8 1.891 → 1.951"], "columns": "atom | place at x = 0, in Å from the defect's middle | move to x = 1, in Å | moments at x = 0 and 1, in μB | Bader charges likewise", "nearest_atoms": ["C1 | -0.41 0.69 0.75 | 0.07 -0.04 0.03 | 1.21 0.60 | -1.66 -2.31", "Mg1 | 0.41 -0.69 -0.75 | -0.02 -0.01 0.08 | 0.08 0.06 | 1.74 1.73", "Al1 | -2.04 0.68 -0.24 | 0.09 0.03 0.06 | 0.08 0.05 | 2.55 2.54", "O1 | 1.22 -2.27 -1.51 | -0.01 0.00 0.00 | 0.00 0.00 | -1.72 -1.72", "Al2 | 0.52 2.14 1.63 | -0.06 0.01 -0.09 | 0.11 0.05 | 2.55 2.53", "O3 | 1.43 0.80 -1.49 | 0.00 -0.01 0.00 | 0.02 0.03 | -1.72 -1.72", "Al3 | 0.51 -0.65 2.03 | -0.02 0.03 -0.07 | 0.11 0.04 | 2.57 2.55", "O4 | -0.28 -1.96 0.76 | 0.01 -0.12 0.01 | 0.06 0.00 | -1.70 -1.73", "O5 | 1.96 -0.65 0.77 | 0.06 -0.04 -0.01 | 0.03 0.01 | -1.72 -1.73", "O6 | 1.22 0.84 2.95 | 0.01 0.00 0.02 | 0.00 0.00 | -1.73 -1.73", "O7 | -3.46 0.72 -1.49 | 0.02 0.01 0.01 | 0.00 0.00 | -1.73 -1.73", "O8 | 1.21 3.37 2.89 | -0.02 0.00 -0.02 | 0.00 0.00 | -1.73 -1.73"]}, "curves_in_HSE06": {"columns": "x | Q in u½Å | the cell's energy in eV above its own minimum, of C_O–Mg_Al(-1) | of C_O–Mg_Al(-2). Brackets mark a point that the curve leaves out, as one charge's electrons are changing their state there or before it, and a dash one that wasn't obtained.", "points": ["-1.63 | -2.37 | 2.599 | (6.656)", "-1.20 | -1.74 | 1.399 | 4.745", "-0.78 | -1.14 | 0.600 | 3.167", "-0.38 | -0.55 | 0.140 | 1.913", "0.00 | 0.00 | 0.000 | 1.018", "0.25 | 0.36 | 0.061 | 0.576", "0.50 | 0.73 | 0.245 | 0.258", "0.75 | 1.09 | 0.552 | 0.065", "1.00 | 1.45 | 0.980 | 0.000", "1.37 | 1.99 | 1.833 | 0.143", "1.75 | 2.55 | 2.999 | 0.604", "2.14 | 3.11 | (4.420) | 1.405", "2.55 | 3.70 | – | 2.607"]}, "host_crystal": {"primitive_cell_Å": ["-4.7596 0.0000 0.0000", "2.3798 -4.1219 0.0000", "-2.3798 1.3740 4.3321"], "supercell_matrix": [[-2, -3, -1], [0, 2, -1], [3, 0, -1]], "nearest_image_Å": 12.7, "means_over_directions_in_r²SCAN": {"optical_permittivity": 3.1, "static_permittivity": 10.1, "mean_longitudinal_optical_phonon_meV": 108}, "masses_of_one_band_and_valley_in_HSE06": {"electron": {"density_of_states": 0.38, "harmonic_mean": 0.38}, "hole": {"density_of_states": 2.1, "harmonic_mean": 0.9}}}, "notes_on_the_results": {"notes_with_values_in_HSE06_unless_they_name_another_method": ["In the search for starts this pair at -2 lay above its separated parts at every Fermi level, so there it isn't bound, and would last only while they can't move."]}, "run_times": ["HSE06 relaxation and search for lower electronic states in our DFT code, 3 runs (190 atoms): 26 to 28 s each on one H100.", "HSE06 in our DFT code: both charges' relaxations, the points of both curves, and the searches for lower electronic states (190 atoms): 194 s on one H100.", "HSE06 relaxation of the perfect supercell, and band edges in the primitive cell, in our DFT code (190 atoms): 22 s on one H200.", "HSE06 electron–phonon couplings with the band edges in our DFT code (190 atoms): 131 s on one H100.", "DD-r²SCAN in our DFT code: both charges' relaxations, the points of both curves, and the searches for lower electronic states (190 atoms): 321 s on one H100.", "DD-r²SCAN relaxation of the perfect supercell, and band edges in the primitive cell, in our DFT code (190 atoms): 14 s on one H200.", "HISS in our DFT code: both charges' relaxations, the points of both curves, and the searches for lower electronic states (190 atoms): 247 s on one H100.", "HISS relaxation of the perfect supercell, and band edges in the primitive cell, in our DFT code (190 atoms): 28 s on one H200.", "r²SCAN in our DFT code: both charges' relaxations, the points of both curves, and the searches for lower electronic states (190 atoms): 1,081 s on 32 vCPUs (Intel Xeon Platinum 8488C).", "r²SCAN relaxation of the perfect supercell, and band edges in the primitive cell, in our DFT code (190 atoms): 12 s on 32 vCPUs (AMD EPYC)."]}